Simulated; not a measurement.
{"formula": "RbBrO3", "space_group": "R3m", "property": "Pockels effect", "method": {"name": "r²SCAN perturbation theory for χ⁽²⁾, the Raman tensors, the Born charges and the vibrations at Γ, in a clamped cell at 0 K and at low optical frequency", "program": "The DFT code, with our own scripts for combining those by Veithen, Gonze and Ghosez's formula", "known_error": "In our tests on ten bulk crystals with gaps over 1.5 eV in r²SCAN, a main entry was typically 16% from the measured one and 0.6 to 1.3 times it, but three or four times off against films of AlN and GaN, and other entries were rougher."}, "notes": ["r is in Voigt's notation, with x along a and z along c. Symmetry gives the entries that aren't listed, and all change sign in the inverted crystal.", "Each largest value is over all polarisations of the light and directions of the field. The field's sense, which isn't given, is the one that makes r positive, and its parts' signs follow that.", "A field E changes the refractive index n by −n³rE/2.", "The remaining notes are on the crystal's structure and ground state.", "The gap in r²SCAN is typically 20 to 30% too narrow, by our tests."], "caution": "The crystal's structure or ground state is in some doubt; see the notes after the results.", "structure": {"cell": {"a": 6.204, "c": 8.099}, "sites": [["Rb", "3a", 0, 0, 0], ["Br", "3a", 0, 0, 0.4731], ["O", "9b", 0.1409, 0.8591, 0.3877]], "relaxed_in": "r²SCAN", "starting_structure": "a calculated one from the Materials Project"}, "values": {"largest_r_pm_per_V": 2.65, "largest_n3r_pm_per_V": 10.1, "largest_n3r_over_the_permittivity_along_the_field_pm_per_V": 1.86, "of_the_largest_r": {"light_polarised": "along c", "field": "along c", "electrons_part_pm_per_V": 1.32, "ions_part_pm_per_V": 1.33, "clamped_permittivity_along_the_field": 5.45, "vibrations_that_give_most": [{"frequency_cm-1": 801, "part_pm_per_V": 0.62, "kinetic_energy": "89% on O and 11% on Br"}, {"frequency_cm-1": 415, "part_pm_per_V": 0.59, "kinetic_energy": "74% on O and 26% on Br"}]}, "r_pm_per_V": {"r33": -2.65, "r51": -0.85, "r13": -0.53, "r22": 0.3}, "electrons_parts_pm_per_V": {"r33": -1.32, "r51": -0.87, "r13": -0.74, "r22": 0.33}, "ions_parts_pm_per_V": {"r33": -1.33, "r51": 0.01, "r13": 0.2, "r22": -0.03}, "refractive_indices_for_light_polarised": {"across c": 1.696, "along c": 1.564}}, "ground_state": {"method": "r²SCAN", "program": "dft", "energy_above_hull_meV_per_atom": 134, "magnetic_order": "none"}, "notes_on_the_results": {"notes": ["The electrons' response keeps r²SCAN's own gap, which is about 4.4 eV on its k-mesh, though a mesh can miss the band edges. The cell is clamped, as above its acoustic resonances, so the part that a piezoelectric strain adds is left out.", "The product n³r is largest for about the same light and field as r.", "The ratio of n³r to the clamped permittivity along the field is largest for about the same light and field as r.", "The remaining notes are on the crystal's structure and ground state.", "Learned potentials relaxed some other structures of this formula and put them higher, and DFT didn't calculate them, so one may still be lower."]}, "run_times": {"this_property": ["r²SCAN DFPT Raman tensors and χ⁽²⁾ with their ground state (5 atoms, 4×4×4 k-mesh, 5×5×5 k-mesh for the density and further k-points of its own for the field's response): 11 s on 16 vCPUs (AMD EPYC).", "r²SCAN DFPT Γ-point phonons, permittivity and Born charges with their ground state (5 atoms, 108 k-points, further k-points of its own for the field's response): 31 s on 4 vCPUs (Intel Xeon).", "Together these used 5.0 vCPU-minutes."]}}